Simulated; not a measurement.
{"formula": "Sc5Pb3", "space_group": "P6_3/mcm", "property": "an error bar on a formation energy", "method": {"name": "BEEF-vdW's ensemble, starting from the crystal as relaxed in r²SCAN", "program": "VASP 6.6.1", "settings": {"compare": "elements"}, "run_in": "BEEF-vdW", "as_run": ["Energies in BEEF-vdW, by VASP. Each spread is one standard deviation over its ensemble of functionals, with the structures and densities held.", "The crystal was relaxed again in BEEF-vdW, from its ground state's magnetic order, and its volume grew by 2.4% and it lost its moments."], "by_quantity": ["formation energy: BEEF-vdW, with its ensemble's spread"], "in_general": "The crystal, its elements and competing phases are relaxed in BEEF-vdW, which has an ensemble of variants (Wellendorff et al., 2012). All variants are GGAs with the same dispersion, so their spread misses shared errors. Of our 124 nonmagnetic compounds, 65% had a measured enthalpy within one spread. BEEF-vdW's formation enthalpies averaged 0.18 eV per atom too shallow for insulators, 0.12 for carbides, nitrides and borides, and about right for intermetallics. VASP gives the energies, their parts, forces and stresses, and ASE makes the ensemble's members from the parts. Our own scripts step the structures to their minima, take differences between phases, and work out the members' spread and shares."}, "notes": ["Energies in BEEF-vdW, by VASP. Each spread is one standard deviation over its ensemble of functionals, with the structures and densities held.", "It wasn't set against any competing phase.", "All the ensemble's functionals are GGAs, so its spread leaves out what a U or exact exchange would do to d or f electrons with moments. Our 124 test compounds had no moments."], "structure": {"cell": {"a": 8.509, "c": 6.188}, "sites": [["Sc", "4d", "1/3", "2/3", 0], ["Sc", "6g", 0.2361, 0, 0.25], ["Pb", "6g", 0.6072, 0, 0.25]], "relaxed_in": "r²SCAN", "starting_structure": "a measured one from the Crystallography Open Database"}, "values": {"formation_energy_in_BEEF-vdW_in_eV_per_atom": -0.393, "spread_of_the_formation_energy_over_BEEF-vdW's_ensemble_in_eV_per_atom": 0.179}, "notes_on_the_results": {"notes": ["The crystal was relaxed again in BEEF-vdW, from its ground state's magnetic order, and its volume grew by 2.4% and it lost its moments.", "Formation energy: −0.393 eV per atom, with a spread of 0.179, from hcp Sc (space group P6_3/mmc, ferromagnetic in BEEF-vdW, unlike the real metal) and fcc Pb (space group Fm-3m)."], "on_the_method": {"uncertainty_of_the_calculation": {"formation energy": "0.18 eV per atom"}}}, "run_times": {"this_calculation": ["VASP, BEEF-vdW single point, 4 runs (16 atoms): from 2.6 min (3×3×3 k-mesh, spin-polarised, light settings) to 8.9 min (175 k-points, spin-polarised) on 32 vCPUs (AMD EPYC), summing to 23 min.", "The learned potential PET-OMat, finite-difference Hessian to precondition DFT's relaxation (16 atoms): 11 s on 4 vCPUs (AMD EPYC).", "VASP, BEEF-vdW relaxation (16 atoms, 80 k-points, 4 steps): 7.7 min on 32 vCPUs (AMD EPYC).", "VASP, BEEF-vdW single point with its error ensemble (16 atoms, 175 k-points): 3.4 min on 32 vCPUs (Intel Xeon).", "VASP, BEEF-vdW single point with its error ensemble, 2 runs: 15 s (1 atom, 15×15×15 k-mesh) and 95 s (2 atoms, 2,560 k-points, spin-polarised) on 16 vCPUs (AMD EPYC).", "Together these used 19 vCPU-hours."]}}